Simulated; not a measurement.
{"formula": "Ca3UO6", "space_group": "P2_1/c", "property": "refractive index and optical absorption", "method": {"name": "r²SCAN by independent particles, moved to HSE06's gap, without excitons, local fields, phonons or spin–orbit coupling", "program": "dft", "known_error": "In our tests on 54 crystals with direct gaps over 1.2 eV, it missed the refractive index measured below the gap by 3% on average, while Abbe numbers were about a quarter too high, and absorption near the edge was often only half the measured."}, "notes": ["The onsets share the error of HSE06's gap. In our three tests on gaps that end in an empty f level, HSE06 without spin–orbit coupling lay 0 to 1.1 eV above the measured optical gap.", "The remaining notes are on the crystal's structure and ground state.", "A real form can lie above another if it is made at high pressure or temperature. DFT can also misrank two forms, as r²SCAN puts rutile above anatase, and hcp Co above bcc.", "Where empty 5f levels set the gap, that in r²SCAN can be far narrower than a hybrid functional's, and we haven't tested it against measurement.", "With spin–orbit coupling a gap in r²SCAN is usually too narrow, so it needn't be nearer the real one than the gap without."], "caution": "Some of these results are doubtful; see the notes after them.", "values": {"refractive_index_at_long_wavelengths": 1.93, "electronic_permittivity": 3.72, "refractive_index_at_589_nm": 1.97, "refractive_index_at_589_nm_by_polarisation": {"at 16° from c": 1.95, "along b": 1.96, "at 18° from a": 1.98}, "birefringence_at_long_wavelengths": 0.029, "birefringence_at_589_nm": 0.029, "abbe_number": 34, "onset_of_direct_absorption_at_1_per_μm_eV": 4.23, "onset_above_band_gap_eV": 0.17, "onset_of_direct_absorption_at_10_per_μm_eV": 5.28, "direct_absorption_at_589_nm_per_μm": 0, "efficiency_of_an_ideal_solar_cell_0.5_μm_thick_by_direct_absorption_percent": 0.0}, "structure": {"cell": {"a": 5.713, "b": 5.954, "c": 10.013, "beta": 123.97}, "sites": [["Ca", "2a", 0, 0, 0], ["Ca", "4e", 0.224, 0.0541, 0.7409], ["U", "2d", 0.5, 0, 0.5], ["O", "4e", 0.1482, 0.1786, 0.4444], ["O", "4e", 0.2398, 0.7145, 0.4172], ["O", "4e", 0.3979, 0.0705, 0.2677]], "relaxed_in": "r²SCAN", "starting_structure": "a calculated one from the Materials Project"}, "ground_state": {"method": "r²SCAN", "program": "dft", "energy_above_hull_meV_per_atom": 25, "magnetic_order": "none"}, "notes_on_the_results": {"notes": ["Every transition is moved up by 1.67 eV, which makes the least direct gap 4.11 eV, as in HSE06. The band gap in HSE06 is 4.07 eV, and without phonons nothing is absorbed between the two.", "The transition across r²SCAN's least direct gap, at Γ, is forbidden or nearly so: its Kane energy 2|p|²/m is under 0.01 eV. No transition at that point up to 3.0 eV higher has a mean Kane energy of 1 eV.", "Some polarisation reaches 1 per μm at 4.21 eV, and at 4.42 eV all of them do, a spread of 0.21 eV. The first polarisation lies at 20° from c and the last nearly perpendicular to the bc plane, 73° apart. In between, the strongest absorption falls back to 1.8 per μm, at 4.42 eV.", "Up to 11 eV, the mean ε₂, smoothed by 0.1 eV, has peaks of 3.7 at 5.9 eV, 2.3 at 7.0 eV, 5.0 at 7.9 eV and 4.7 at 9.1 eV.", "With an empty 5f shell, the real absorption can begin far under HSE06's gap. UO₃'s begins about 1 eV under it (Wei et al., Chem. Sci. 16, 6744, 2025), and uranyl salts absorb from 2.5 eV (Skrodzki et al., Sci. Rep. 8, 11629, 2018), though our HSE06 gives UO₂F₂ a gap of 5.0 eV. If p, d or f levels of uranium form a band edge, spin–orbit coupling mixes them, which can brighten a weak or forbidden transition, though not one that parity forbids, and can shrink the spread between polarisations. r²SCAN misplaces the f levels of uranium, so the transitions from or to them are unreliable.", "Spin–orbit coupling, which is left out, narrows the least direct gap by 0.28 eV, and may move the onsets by as much.", "The remaining notes are on the crystal's structure and ground state.", "The crystal lies 25 meV per atom above another structure of this formula, one from the Materials Project in space group R-3."]}, "run_times": {"this_property": ["HSE06 single point with band energies (20 atoms, 36 k-points, bands at 7 k-points): 3.2 min on 16 vCPUs (AMD EPYC).", "r²SCAN single point with independent-particle optics (20 atoms, 60 k-points, 195 bands, k·p interpolation between the k-points): 1.7 min on 4 vCPUs (AMD EPYC).", "r²SCAN single point with independent-particle optics (20 atoms, 60 k-points, 1 k-point for the optics, 83 empty bands): 35 s on 4 vCPUs (AMD EPYC).", "Together these used 60 vCPU-minutes."]}}